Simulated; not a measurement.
{"formula": "SrZnGe2O6", "space_group": "C2/c", "property": "band gap", "method": {"name": "HSE06, without phonons or spin–orbit coupling, but for the values that name the coupling", "program": "dft"}, "notes": ["HSE06's band edges were sought on its k-mesh, at points where the ground state's bands lie at or near their edges, and where its own levels pointed to a narrower gap. So a place that symmetry doesn't fix is usually taken from those bands, and is only rough.", "Coordinates of k are in the reciprocal axes of the conventional cell."], "values": {"band_gap_eV": 4.72, "gap_type": "indirect", "valence_top_at": "near k = (0, 0.8, 0)", "conduction_bottom_at": "Γ", "least_direct_gap_eV": 4.78, "least_direct_gap_at": "Γ", "band_gap_with_spin_orbit_eV": 4.72}, "structure": {"cell": {"a": 10.23, "b": 10.454, "c": 5.773, "beta": 110.64}, "sites": [["Sr", "4e", 0, 0.1131, 0.25], ["Zn", "4e", 0, 0.7703, 0.25], ["Ge", "8f", 0.1912, 0.4209, 0.1859], ["O", "8f", 0.1077, 0.278, 0.077], ["O", "8f", 0.1265, 0.0899, 0.697], ["O", "8f", 0.1441, 0.4628, 0.4464]], "relaxed_in": "r²SCAN", "starting_structure": "a calculated one from the Alexandria database"}, "ground_state": {"method": "r²SCAN", "program": "dft", "energy_above_hull_meV_per_atom": 67, "band_gap_eV": 3.5, "magnetic_order": "none"}, "notes_on_the_results": {"notes": ["Spin–orbit coupling doesn't change the gap in r²SCAN on this structure, and so is taken not to change HSE06's."], "on_the_method": {"known_error": "In our tests on crystals other than halides to which it gave 4 to 6 eV, HSE06 missed 14 measured band gaps by 0.4 eV on average, nearly always too narrow, and 28 edges of absorption by as much, either way."}}, "run_times": {"this_property": ["HSE06 single point with band energies (20 atoms, 24 k-points, bands at 5 k-points): 27 s on 16 vCPUs (AMD EPYC).", "r²SCAN+SOC single point with band energies (20 atoms, 36 k-points, with a search for the band edges over many further k-points): 25 s on 16 vCPUs (AMD EPYC).", "Together these used 14 vCPU-minutes.", "Of these, the runs added for a study of the band edges with spin–orbit coupling (methods run: r²SCAN+SOC) used 6.7 vCPU-minutes.", "A calculation may also rest on runs that weren't added for it."]}}